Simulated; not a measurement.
{"material": "amorphous Ge₅Te₈₁Se₁₄", "nominal_atomic_percent": {"Ge": 5.0, "Se": 14.0, "Te": 81.0}, "how_its_cells_were_made": "A learned potential (a NEP) cooled 6 melts of about 100 atoms (starting temperature 1200 K) at 0.7 K/ps, under 0.3 GPa, and another, PET-MAD, annealed them. VASP, in r²SCAN+rVV10 without spin, then relaxed each glass's atoms and volume at 0 K. The melts were cooled under a load, which was chosen to bring six trial glasses near their measured densities. So fast a quench leaves more disorder than a real glass has, and the composition may really crystallise or unmix.", "cell": "Number 5 of 6. One cell's values scatter about the glass's.", "atoms_in_the_cell": {"Ge": 5, "Se": 14, "Te": 81}, "structure": {"method": "A learned potential's quench, last relaxed in r²SCAN+rVV10 by our DFT code.", "cubic_cell_side_angstrom": 15.256, "positions_angstrom": {"Ge": [[7.69, 7.81, 8.94], [6.35, 6.41, 5.81], [14.19, 3.33, 5.8], [2.83, 7.57, 4.62], [7.48, 2.61, 14.33]], "Se": [[0.6, 2.51, 7.33], [2.72, 8.54, 2.46], [1.1, 8.64, 5.88], [6.42, 5.94, 8.16], [13.97, 1.95, 3.86], [7.49, 2.37, 1.44], [8.38, 6.75, 4.76], [7.45, 4.98, 13.95], [12.2, 3.19, 7.06], [13.31, 11.81, 13.26], [5.66, 1.3, 13.61], [8.09, 3.62, 10.52], [4.93, 8.33, 5.48], [2.41, 5.22, 4.83]], "Te": [[9.86, 3.81, 3.67], [10.54, 13.55, 11.93], [11.57, 5.84, 0.25], [11.4, 14.49, 7.22], [2.18, 5.43, 8.74], [5.13, 4.29, 4.8], [3.53, 13.04, 9.05], [14.77, 5.82, 5.35], [3.41, 1.85, 10.19], [10.52, 1.24, 4.22], [9.91, 10.32, 7.35], [9.04, 11.23, 11.55], [13.75, 8.7, 2.72], [11.96, 8.95, 4.96], [6.29, 9.49, 1.93], [3.69, 5.1, 11.0], [5.01, 10.31, 13.69], [14.9, 12.15, 9.42], [2.4, 7.64, 14.21], [8.96, 13.56, 8.18], [14.91, 5.64, 9.9], [1.71, 14.81, 10.23], [12.79, 5.96, 3.05], [4.6, 7.7, 11.51], [15.01, 13.1, 1.34], [0.3, 0.05, 6.74], [2.7, 0.4, 0.99], [2.51, 10.84, 10.53], [4.62, 2.99, 7.28], [0.16, 2.61, 11.13], [11.93, 5.15, 11.87], [1.57, 3.49, 13.45], [7.86, 0.61, 4.64], [2.02, 13.48, 13.1], [13.87, 7.97, 8.71], [9.67, 14.22, 14.51], [14.59, 14.12, 13.51], [10.25, 4.68, 9.67], [0.02, 11.46, 3.61], [3.01, 2.4, 2.8], [2.34, 15.07, 4.91], [11.12, 8.5, 14.69], [7.5, 7.66, 11.54], [7.25, 8.98, 14.57], [5.67, 12.94, 13.12], [7.12, 10.12, 7.77], [14.19, 5.55, 14.53], [10.28, 7.7, 8.56], [5.97, 12.61, 5.55], [13.43, 10.54, 6.69], [9.61, 11.48, 0.05], [14.93, 10.25, 14.45], [10.79, 8.14, 11.91], [0.27, 1.68, 15.11], [3.79, 4.19, 0.76], [10.54, 4.96, 6.15], [14.29, 3.66, 1.81], [4.07, 11.82, 3.75], [9.1, 1.21, 10.73], [0.38, 8.5, 12.37], [7.59, 15.05, 1.95], [7.66, 0.76, 8.01], [4.73, 13.29, 1.35], [13.22, 12.83, 5.09], [9.84, 1.87, 13.45], [2.37, 10.77, 6.52], [5.13, 6.43, 1.76], [3.75, 9.32, 8.53], [12.48, 14.36, 2.02], [13.02, 14.25, 9.45], [5.94, 1.04, 11.01], [8.36, 9.71, 3.72], [11.1, 11.99, 2.35], [4.68, 0.24, 6.42], [12.91, 2.47, 12.25], [13.34, 9.93, 10.64], [0.79, 7.08, 1.21], [6.6, 12.11, 10.56], [7.78, 5.69, 1.11], [8.51, 12.5, 3.92], [2.43, 11.84, 0.39]]}}, "density": {"method": "The volume that VASP's r²SCAN+rVV10 gave after the learned potential's quench.", "known_error": "It was about 4% under the measured density in 32 chalcogenide glasses and films.", "g_per_cm3": 5.52}, "thermal_conductivity": {"method": "Calculated by the harmonic theory of Allen and Feldman, in r²SCAN+rVV10 without spin, by our plane-wave PAW DFT code. That relaxed the cell's atoms again at its volume, to 0.003 eV/Å, and found its force constants by perturbation theory, at 300 eV and Γ. They were interpolated to 4×4×4 wavevectors. The long-ranged forces of the Born charges are left out in this cell, where the filled and empty levels at that k-point, which may be a defect's, lie within 0.5 eV, and the levels there are smeared by 0.05 eV. A mode's diffusivity sums its couplings to the others by the heat flux, and we gave that sum's delta function a Gaussian's standard deviation of 0.26 meV, which is four spacings of the lower half of the modes. The modes have Bose–Einstein statistics, and the structure is frozen at every temperature. Anharmonicity, the long free paths of sound waves, any electrons' heat and a film's interfaces are left out.", "known_error": "It usually reads low, and it failed its check on changes. For about 35 chalcogenide glasses and films at room temperature, it gave a median of about 0.75 of the measured value, and 0.6 to 1.15 for eight in ten. Most bulk selenides read about 0.7, as did Ge₂Sb₂Te₅, the best-measured film, while one laboratory's films and two Te-rich glasses mostly read high. It followed the changes among bulk Ge–Ga–Se glasses, but among like tellurides it did worse than assuming none. Other temperatures are unchecked, and many such glasses soften or crystallise below 600 K.", "cautions": ["Some of these results are doubtful; see the notes after them."], "at_300_k_w_per_m_k": 0.145, "along_x_y_and_z_at_300_k_w_per_m_k": [0.141, 0.145, 0.149], "by_temperature_w_per_m_k": {"100 K": 0.138, "150 K": 0.142, "200 K": 0.144, "250 K": 0.145, "300 K": 0.145, "400 K": 0.146, "500 K": 0.146, "600 K": 0.146}, "notes_on_the_results": {"cautions": ["In this cell, some interpolated modes away from Γ are imaginary, and are left out."]}}, "run_times": ["r²SCAN+rVV10 relaxation, perturbation theory and Allen–Feldman sums in our DFT code (100 atoms): 3,660 s on 16 vCPUs (AMD EPYC)."]}